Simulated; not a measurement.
{"formula": "InMoOF2", "space_group": "P4/mmm", "property": "infrared spectrum", "method": {"name": "r²SCAN+U (U = 2.7 eV on Mo), from the harmonic vibrations at Γ and the Born charges, with those charges from Berry phases, and with the electronic permittivity in HSE06", "program": "dft", "known_error": "In our tests of r²SCAN on 200 measured infrared and Raman lines of 41 crystals, half of the frequencies were within 1.6% and nine in ten within 7%, soft ones worst, but no intensity was compared with a measurement; none of those tests was on a magnet."}, "notes": ["In our tests HSE06's electronic permittivity was 5% below the measured one in MnO, and 7 to 25% below PBEsol+U's in four oxides.", "By symmetry, the optical modes are 3A2u + 4Eu, seen in infrared spectra alone; and B2u, seen in neither.", "Only a few kinds of bond are examined in naming a mode's motion, so it may also stretch others.", "The lines are at their harmonic, transverse frequencies, and a negative one is imaginary. Stability away from Γ wasn't calculated. Intensities are areas, averaged over directions and for a mole of the formula as it's written. A relative one has the largest as 100, and is null where symmetry forbids the line. Brackets give the direction of the field that is absorbed. Only the main shares of the kinetic energy are given.", "The remaining notes are on the crystal's structure and ground state.", "The gap in r²SCAN+U may be too narrow, but a U on Mo or W can also open a gap in a crystal that is really a metal.", "r²SCAN+U can choose the wrong magnetic order, or give one to a crystal that really has none."], "caution": "The crystal's structure or ground state is in some doubt; see the notes after the results.", "values": {"infrared_active_lines": 7, "strongest_line_cm-1": null, "as_calculated_for_the_unstable_structure": {"strongest_line_cm-1": 497, "its_intensity_km_per_mol": 1755, "total_intensity_km_per_mol": 3692, "highest_polar_longitudinal_frequency_cm-1": 651, "lines": [{"frequency_cm-1": -67, "symmetry": "Eu (⊥ c)", "relative_intensity": 26, "raman_active": false, "kinetic_energy": "In 52%, O 20%, Mo 16%"}, {"frequency_cm-1": 100, "symmetry": "A2u (∥ c)", "relative_intensity": 2, "raman_active": false, "kinetic_energy": "In 57%, Mo 27%"}, {"frequency_cm-1": 167, "symmetry": "Eu (⊥ c)", "relative_intensity": 6, "raman_active": false, "kinetic_energy": "F 86%"}, {"frequency_cm-1": 206, "symmetry": "A2u (∥ c)", "relative_intensity": 9, "raman_active": false, "kinetic_energy": "F 74%, Mo 22%"}, {"frequency_cm-1": 213, "symmetry": "B2u", "relative_intensity": null, "raman_active": false, "kinetic_energy": "F 100%"}, {"frequency_cm-1": 225, "symmetry": "Eu (⊥ c)", "relative_intensity": 23, "raman_active": false, "kinetic_energy": "O 74%, Mo 18%"}, {"frequency_cm-1": 428, "symmetry": "Eu (⊥ c)", "relative_intensity": 44, "raman_active": false, "kinetic_energy": "F 83%, Mo 17%", "motion": "stretches Mo–F"}, {"frequency_cm-1": 497, "symmetry": "A2u (∥ c)", "relative_intensity": 100, "raman_active": false, "kinetic_energy": "O 85%", "motion": "stretches Mo–O"}]}}, "structure": {"cell": {"a": 4.263, "c": 4.103}, "sites": [["In", "1a", 0, 0, 0], ["Mo", "1d", 0.5, 0.5, 0.5], ["O", "1c", 0.5, 0.5, 0], ["F", "2e", 0, 0.5, 0.5]], "relaxed_in": "r²SCAN+U (U = 2.7 eV on Mo)", "starting_structure": "a calculated one from the Alexandria database"}, "ground_state": {"method": "r²SCAN+U", "program": "dft", "energy_above_hull_meV_per_atom": 251, "magnetic_order": "antiferromagnetic"}, "notes_on_the_results": {"notes": ["No line or strength counts as a value, since the structure is unstable.", "The Born charges, as means over directions and each element's atoms, are 2.27 for In, 4.18 for Mo, −3.13 for O and −1.67 for F. A line's dipole needn't follow from the mean Born charges, since their principal values run from 1.63 to 2.60 for In, from 3.37 to 5.80 for Mo, from −4.82 to −2.28 for O and from −2.39 to −1.30 for F.", "An imaginary frequency means that in r²SCAN+U the crystal would distort along that vibration. Moving the atoms along the vibration at 67i cm⁻¹ would lower the space group to Amm2 or Pmm2, or further, depending on how its components are combined.", "The remaining notes are on the crystal's structure and ground state.", "The lowest calculated mixture of competing phases rests on the fitted energy of Mo, with which that metal's compounds are usually off by 0.1 eV for each of its atoms, and seldom by over 0.3. Alloys and other metal-rich compounds of Mo are left out in r²SCAN+U, and one of them might lower the mixture."]}, "run_times": {"this_property": ["r²SCAN+U finite-difference Γ-point phonons with their ground state (10 atoms, 144 k-points, spin-polarised): 1.9 min on 16 vCPUs (Intel Xeon).", "r²SCAN+U single point with Berry-phase polarisation, 5 runs (10 atoms, 7×7×7 k-mesh, spin-polarised): 24 to 70 s each on 4 vCPUs (Intel Xeon), summing to 4.3 min.", "r²SCAN+U single point with Berry-phase polarisation, 4 runs (10 atoms, 7×7×7 k-mesh, spin-polarised): 22 to 37 s each on 16 vCPUs (Intel Xeon), summing to 2.0 min.", "HSE06 single point (10 atoms, 75 k-points, spin-polarised): 47 s on 16 vCPUs (Intel Xeon).", "HSE06 DFPT permittivity and Born charges with their ground state (10 atoms, 75 k-points, 6×6×6 k-mesh for the field's response in a reduced basis, 1,024-point k-mesh for the sum of the electric susceptibility, 2×2×2 k-mesh for the exact exchange in that response, spin-polarised): 79 min on 32 vCPUs (Intel Xeon).", "Together these used 44 vCPU-hours."]}}